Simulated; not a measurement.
{"formula": "KSbS2", "space_group": "C2/c", "property": "dielectric response", "method": {"name": "r²SCAN perturbation theory for the field, and r²SCAN+rVV10 finite displacements for the vibrations, at 0 K", "program": "dft", "known_error": "In our tests against measurements, in r²SCAN, electronic permittivities of main-group and closed-shell compounds were typically 4% too high (65 crystals), and static ones under 20 were 4% off (85, mostly measured at room temperature)."}, "notes": ["The indices and the reflectance, at normal incidence, hold well below the gap and above the vibrations, and the polarisability is by Clausius and Mossotti's relation. A single permittivity is a mean over directions, and the single index and the reflectance follow from the mean electronic permittivity. The principal indices are listed lowest first, and the birefringence is their spread.", "Tensors have x along a and y in the plane of a and b, and a Born tensor is that of the atom at its site's listed position, with a row for each direction of the field.", "The listed frequencies are harmonic, at Γ and transverse, with each degenerate set given once. Stability away from Γ wasn't calculated.", "The values leave out spin–orbit coupling.", "The remaining notes are on the crystal's structure and ground state.", "The gap in r²SCAN+rVV10 is typically 20 to 30% too narrow, by our tests."], "structure": {"cell": {"a": 8.845, "b": 8.908, "c": 6.871, "beta": 122.15}, "sites": [["K", "4e", 0, 0.14, 0.25], ["Sb", "4e", 0, 0.5962, 0.25], ["S", "8f", 0.2037, 0.425, 0.2235]], "relaxed_in": "r²SCAN+rVV10", "starting_structure": "a calculated one from the Materials Project"}, "values": {"static_permittivity": 15.4, "electronic_permittivity": 5.31, "ionic_permittivity": 10.0, "refractive_index": 2.31, "principal_refractive_indices": [2.017, 2.111, 2.724], "birefringence": 0.707, "reflectance_below_the_gap": 0.156, "electronic_polarisability_Å3_per_formula_unit": 16.1, "static_permittivity_tensor": [[10.7, 0, -9.3], [0, 5.61, 0], [-9.3, 0, 29.7]], "electronic_permittivity_tensor": [[5.18, 0, -1.28], [0, 4.07, 0], [-1.28, 0, 6.69]], "born_charges_e": [{"site": "K", "mean": 1.23, "tensor": [[1.17, 0, 0.15], [0, 1.23, 0], [0.19, 0, 1.28]]}, {"site": "Sb", "mean": 2.86, "tensor": [[2.75, 0, -1.46], [0, 1.22, 0], [-1.7, 0, 4.61]]}, {"site": "S", "mean": -2.04, "tensor": [[-1.96, 1.05, 0.65], [0.44, -1.22, 0.01], [0.75, -0.77, -2.95]]}], "infrared_active_frequencies_cm-1": [57, 110, 113, 136, 182, 210, 219, 295, 331], "permittivity_that_each_adds": [1.28, 0.25, 1.13, 6.41, 0.21, 0.04, 0.11, 0.49, 0.11], "other_optical_frequencies_cm-1": [52, 62, 76, 112, 113, 118, 178, 194, 215, 228, 298, 327], "highest_polar_longitudinal_frequency_cm-1": 346}, "ground_state": {"method": "r²SCAN+rVV10", "program": "dft", "energy_above_hull_meV_per_atom": 0, "magnetic_order": "none"}, "notes_on_the_results": {"notes": ["Of the 10.0 that the ions add to the mean permittivity, 6.41 comes from the vibration at 136 cm⁻¹ (kinetic energy 66% S and 25% K), 1.28 from that at 57 cm⁻¹ (41% K, 32% S and 26% Sb) and 1.13 from that at 113 cm⁻¹ (58% K, 29% Sb and 13% S). The polar vibrations' mean frequency, weighted by what each adds and taken over inverse squares, is 108 cm⁻¹.", "The lowest optical vibration's kinetic energy is 90% Sb, and the highest one's 81% S and 19% Sb.", "The structure's symmetry forbids piezoelectricity."]}, "run_times": {"this_property": ["r²SCAN+rVV10 finite-difference Γ-point phonons with their ground state (8 atoms, 75 k-points): 37 s on 16 vCPUs (AMD EPYC).", "r²SCAN DFPT permittivity and Born charges with their ground state (8 atoms, 75 k-points, further k-points of its own for the field's response): 20 s on 16 vCPUs (AMD EPYC).", "Together these used 15 vCPU-minutes."]}}